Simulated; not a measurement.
{"material": "amorphous TeO₂", "defect": "Ta in place of Te", "method": "These results are calculated by density functional theory, in the hybrid HSE06 unless a key names another functional. The film is modelled by 6 periodic cells, with no surface, which were chosen from 8 for a low energy and a wide gap. First the learned potential PET-MAD-S 1.6 quenched them from the melt at about 50 K/ps, with springs to keep hot anions from pairing. r²SCAN then aged each by keeping whichever of over 100 local disturbances lowered it, and r²SCAN+rVV10 relaxed it to zero stress. Plain r²SCAN then relaxed its atoms once more. Each site is a random Te atom of a cell. The film only relaxes about the defect, and isn't melted or annealed with it, so an impurity that was there during growth may be bonded otherwise. Our plane-wave PAW DFT code relaxed each charge at fixed volume and spin, first in r²SCAN (500 eV) from distorted starts and from the neighbouring charges' structures, and then in HSE06 (450 eV) from the best of those, at Γ. Spin–orbit coupling and zero-point motion are left out. Charged cells have Kumagai and Oba's correction, and vertical levels that of Gake et al., both in our own code, with the film's dielectric constants from perturbation theory in r²SCAN, at Γ in one to three of its cells.", "known_error": "In our tests, mostly on vacancies, H and main-group guests in oxides and nitrides, a site's thermodynamic level in HSE06 moved by 0.05 eV in VASP at the same structures (root mean square), by 0.2 in a cell four times as large, and by 0.2 with 60% more starts, which moved a mean of six sites by 0.1. Most hardly moved, and a few by 1 eV or more. Those starts moved HSE06's vertical levels by 0.4 eV, and formation energies in both HSE06 and r²SCAN by 0.2, apart from two sites in Si₃N₄. Where we compared them, HSE06's gaps of such cells lay from about 1.5 eV under measured ones (SiO₂ and AlN) to about 1 over (Nb₂O₅), so whether a level near an edge is in a real film's gap isn't settled.", "check_against_measurements": "In HSE06, eleven vertical levels in amorphous oxides were 0.9 eV from measured absorption, photoemission and detrapping energies (root mean square), which misses our bar of 0.6, though an absorption also has the attraction that these leave out. The error in a change was 1.2 eV, against 2.1 for predicting none. HSE06's thermodynamic levels in two silicate glasses failed against redox potentials in melts: under 80% of pairs were in order, and changes were worse than predicting none. A melt compensates each charge and these cells don't, and the errors follow the defect's charge, by about 1 eV for each unit.", "definitions": "A level is the Fermi level at which two relaxed charges are equal in energy, whatever barrier lies between them. A vertical level keeps the atoms of its first charge, and has no attraction between electron and hole. Each method's edges are its own highest filled and lowest empty levels of the same cell with nothing added. They can be tail states, and they and the film's own traps can lie on the miscoordinated atoms that a fast quench leaves. U is the level at which a charge gains an electron less that at which it loses one. It is given only at sites where every carrier is on or beside the defect, and the spin on the Ta changes in both steps with no bond between anions made or broken, so its mean needn't be the difference of the mean levels. A carrier counts as spread if under about half of it lies in a sphere of 15 atoms' volume. So small a cell can't hold a shallow, hydrogen-like state. A state with no unpaired electron is spin-restricted. Each method has its own state of each charge, which is the lowest that it found, except that one with a spread carrier has to be 0.7 eV lower to count, and one with a carrier trapped elsewhere 0.5 eV. Charges that weren't tried can be lower, as the film itself can trap further carriers. A bond is any contact within 0.45 Å of the covalent radii's sum that no third atom bridges at over 80°. Formation energies have the Fermi level at the method's own valence edge, and exchange atoms with bcc Ta and trigonal Te. They leave out what the glass itself gained, where undoing the defect shows a gain. If the Ta held all the change, its formal valence would be the charge plus 4. An atom's spin or share is that in its Voronoi cell.", "charges_tried": ["+1", "0", "−1"], "site": "2 of 6", "place_angstrom": [5.13, 3.48, 9.51], "bonds_of_the_Te_that_was_there_in_r2scan": "O at 1.86, O at 1.94, O at 1.96, O at 2.22 Å", "the_host_cells_atoms_by_number_of_bonds_in_r2scan": {"O": {"1": 3, "2": 61, "3": 4}, "Te": {"3": 4, "4": 23, "5": 7}}, "structure_before_relaxing_made_from_the_r2scan_host": {"lattice_angstrom": [[11.875, -0.274, -0.096], [-0.276, 11.321, -0.369], [-0.094, -0.368, 12.148]], "positions_angstrom": {"O1": [9.17, 8.44, 3.34], "O2": [10.8, 4.76, 4.4], "O3": [7.98, 9.29, 10.76], "O4": [1.72, 1.35, 4.71], "O5": [10.44, 8.82, 9.7], "O6": [8.08, 7.05, 5.63], "O7": [1.74, 7.91, 6.35], "O8": [5.51, 1.97, 8.51], "O9": [10.52, 5.66, -0.03], "O10": [5.07, 6.72, 0.19], "O11": [6.28, 2.93, 11.0], "O12": [9.37, 10.06, 1.0], "O13": [4.17, 10.46, 2.33], "O14": [7.7, 7.61, 0.22], "O15": [1.58, 10.62, 2.7], "O16": [9.9, 0.14, 11.17], "O17": [0.99, 3.22, 6.39], "O18": [2.23, 3.52, 2.5], "O19": [8.88, -0.44, 8.78], "O20": [7.36, 4.9, 0.74], "O21": [0.76, 5.77, 2.8], "O22": [0.25, 9.66, 0.37], "O23": [8.53, 2.53, 0.25], "O24": [11.3, 3.49, 1.81], "O25": [9.16, 2.51, 4.29], "O26": [6.37, 0.88, 1.3], "O27": [0.35, 1.1, 0.58], "O28": [8.55, 2.21, 9.59], "O29": [0.3, 5.45, 7.47], "O30": [3.61, 11.14, 4.86], "O31": [8.28, 4.85, 3.25], "O32": [1.96, 0.86, 10.49], "O33": [6.3, 7.31, 8.41], "O34": [2.4, 10.84, -0.3], "O35": [9.06, -0.07, 3.71], "O36": [6.24, 4.85, 7.01], "O37": [5.52, 9.55, 0.29], "O38": [9.56, 2.47, 6.93], "O39": [11.2, 7.95, 7.11], "O40": [9.17, 9.71, 5.78], "O41": [3.91, 3.78, 5.82], "O42": [6.52, 9.47, 6.56], "O43": [0.54, 4.77, 10.27], "O44": [11.07, 10.39, 7.67], "O45": [6.29, 0.84, 3.87], "O46": [3.74, 2.68, 10.6], "O47": [1.04, 10.4, 5.82], "O48": [3.45, 1.93, 0.84], "O49": [1.85, 7.15, 0.04], "O50": [6.03, 10.06, 9.38], "O51": [10.93, 2.6, 11.46], "O52": [3.94, 6.44, 6.24], "O53": [4.9, 3.08, 2.72], "O54": [6.54, 3.3, 4.79], "O55": [8.67, 6.76, 9.83], "O56": [5.05, 7.75, 4.2], "O57": [4.21, 10.77, 7.48], "O58": [4.13, 5.55, 2.65], "O59": [2.5, 7.72, 3.89], "O60": [6.91, 4.81, 9.49], "O61": [3.84, 7.98, 10.49], "O62": [1.45, 7.14, 9.38], "O63": [10.05, 4.32, 8.85], "O64": [6.67, 6.88, 2.59], "O65": [2.94, 1.52, 7.27], "O66": [0.37, 8.28, 2.51], "O67": [1.61, 5.4, 5.06], "O68": [11.09, 0.78, 5.24], "Te69": [2.08, 4.7, 6.76], "Te70": [0.09, 4.82, 0.13], "Te71": [6.03, 10.66, 1.96], "Te72": [0.67, 7.16, 4.13], "Te73": [8.23, 6.32, 1.64], "Te74": [4.78, 7.26, 2.29], "Te75": [3.58, 8.12, 5.48], "Te76": [1.05, 1.15, 6.46], "Te77": [11.56, 5.77, 9.03], "Te78": [0.85, 9.36, 7.4], "Te79": [3.68, 0.81, 11.28], "Te80": [3.72, 3.85, 1.44], "Te81": [10.1, 9.98, 2.67], "Te82": [9.26, 0.92, 5.47], "Te83": [10.19, 2.45, 8.7], "Te84": [7.76, 8.7, 4.92], "Te85": [10.34, 1.6, 0.57], "Te86": [4.66, 0.97, 6.77], "Te87": [5.34, 4.9, 5.34], "Te88": [9.64, 9.16, 7.8], "Te89": [7.59, 5.99, 8.17], "Te90": [9.02, 4.38, 4.88], "Te91": [9.47, 8.36, -1.06], "Te92": [6.72, 2.46, 2.99], "Te93": [8.04, -0.22, 10.44], "Te94": [0.83, -0.55, 11.47], "Te95": [0.47, 3.98, 3.51], "Te96": [8.08, 3.63, 11.23], "Te97": [1.73, 9.13, 1.4], "Te98": [5.32, 9.12, 7.94], "Te99": [5.81, 7.73, 11.31], "Te100": [2.72, 6.45, 10.64], "Te101": [3.21, 0.54, 3.6], "Ta102": [5.13, 3.48, 9.51]}}, "gap_in_hse06_ev": 3.9, "gap_in_r2scan_ev": 3.06, "levels": [{"charges": "+1/0", "above_valence_edge_in_hse06_ev": 2.7, "below_conduction_edge_in_hse06_ev": 1.19, "above_valence_edge_in_r2scan_ev": 2.18, "notes_on_hse06": ["Here a carrier lies mainly on the film's atoms beyond the defect's first neighbours at charge 0, in a trap that the film has anyway or that the defect made."]}, {"charges": "0/−1", "above_valence_edge_in_hse06_ev": 2.26, "below_conduction_edge_in_hse06_ev": 1.64, "above_valence_edge_in_r2scan_ev": 1.84, "notes_on_hse06": ["Here a carrier lies mainly on the film's atoms beyond the defect's first neighbours at charge 0 and −1, in a trap that the film has anyway or that the defect made."]}, {"charges": "+1/−1", "above_valence_edge_in_hse06_ev": 2.48, "below_conduction_edge_in_hse06_ev": 1.42, "above_valence_edge_in_r2scan_ev": 2.01, "notes_on_hse06": ["Here a carrier lies mainly on the film's atoms beyond the defect's first neighbours at charge −1, in a trap that the film has anyway or that the defect made."]}], "states_in_hse06": [{"charge": "+1", "unpaired_electrons": 0, "lowest_of_the_charges_tried_at_fermi_levels": "below 2.48 eV", "formation_energy_in_r2scan_ev": -7.87, "correction_included_in_hse06_ev": 0.02, "bonds_of_the_added_Ta": "O at 1.75, O at 1.87, O at 2.03, O at 2.04, O at 2.04 Å", "other_minima": [{"uncorrected_energy_over_this_in_hse06_ev": 0.34, "unpaired_electrons": 0}], "unpaired_electrons_tried_in_either_method": [0], "starts": {"HSE06": 2, "r²SCAN": 12}, "largest_force_ev_per_angstrom": 0.024, "relaxed_positions_of_atoms_that_moved_over_0.15_angstrom": {"O5": [10.43, 8.97, 9.82], "O8": [5.29, 1.91, 8.38], "O9": [10.32, 5.61, 0.23], "O10": [5.06, 6.45, 0.33], "O11": [6.16, 3.06, 10.87], "O12": [9.54, 10.07, 0.98], "O13": [4.28, 10.33, 2.33], "O14": [7.79, 7.47, 0.21], "O15": [1.64, 10.48, 2.7], "O20": [7.38, 4.82, 0.92], "O22": [0.48, 9.77, 0.27], "O23": [8.36, 2.35, 0.29], "O25": [8.96, 2.59, 4.35], "O26": [5.48, 0.63, 0.51], "O27": [0.38, 1.17, 0.41], "O28": [8.4, 2.25, 9.55], "O29": [0.15, 5.27, 7.52], "O31": [8.08, 4.95, 3.54], "O32": [2.1, 0.87, 10.34], "O33": [6.59, 7.53, 8.45], "O34": [2.61, 11.09, -0.34], "O36": [6.02, 4.48, 7.22], "O37": [5.31, 9.15, 0.29], "O41": [3.7, 3.87, 5.76], "O43": [0.29, 4.77, 10.38], "O45": [6.29, 0.96, 3.26], "O46": [3.96, 4.31, 9.29], "O48": [3.31, 2.57, 0.2], "O49": [1.67, 7.23, 0.02], "O51": [10.74, 2.64, 11.53], "O53": [4.9, 2.97, 2.23], "O54": [6.1, 3.17, 4.75], "O55": [8.86, 6.84, 9.9], "O58": [4.36, 5.44, 2.89], "O60": [6.89, 5.09, 9.56], "O61": [3.86, 7.51, 10.46], "O62": [1.53, 6.84, 9.33], "O63": [9.86, 4.42, 8.86], "O64": [6.71, 7.04, 2.58], "O65": [2.93, 1.42, 7.15], "Te70": [-0.09, 4.82, 0.24], "Te71": [5.84, 10.78, 1.42], "Te74": [4.82, 7.21, 2.44], "Te80": [3.62, 4.09, 1.45], "Te83": [10.04, 2.55, 8.69], "Te87": [5.23, 4.89, 5.54], "Te89": [7.87, 6.21, 8.41], "Te91": [9.52, 8.56, -0.92], "Te92": [6.65, 2.77, 3.0], "Te94": [1.01, -0.45, 11.35], "Te96": [7.93, 3.51, 11.39], "Te97": [1.77, 8.98, 1.36], "Te99": [5.69, 7.37, 11.33], "Te100": [2.57, 6.15, 10.75], "Ta102": [5.56, 3.65, 9.02]}}, {"charge": "0", "unpaired_electrons": 1, "carriers": "some trapped elsewhere in the film", "formation_energy_in_r2scan_ev": -5.68, "bonds_of_the_added_Ta": "O at 1.75, O at 1.87, O at 2.02, O at 2.03, O at 2.05 Å", "atoms_with_most_spin": [{"atom": "Te90", "spin": 0.62, "from_the_added_atom_angstrom": 5.8, "bonds": "O at 1.87, O at 1.92, O at 2.36 Å"}], "unpaired_electrons_tried_in_either_method": [1], "starts": {"HSE06": 2, "r²SCAN": 18}, "largest_force_ev_per_angstrom": 0.031, "relaxed_positions_of_atoms_that_moved_over_0.15_angstrom": {"O2": [10.92, 4.91, 4.04], "O5": [10.46, 8.98, 9.86], "O6": [7.9, 7.13, 5.72], "O8": [5.19, 1.94, 8.44], "O9": [10.43, 5.6, 0.15], "O10": [5.09, 6.47, 0.34], "O11": [6.19, 3.08, 10.93], "O12": [9.57, 9.92, 1.02], "O13": [4.36, 10.38, 2.39], "O14": [7.76, 7.48, 0.16], "O15": [1.69, 10.47, 2.67], "O18": [2.35, 3.39, 2.59], "O20": [7.44, 4.85, 0.97], "O21": [1.06, 5.67, 2.71], "O22": [0.52, 9.79, 0.24], "O23": [8.44, 2.38, 0.32], "O24": [11.45, 3.36, 1.76], "O25": [8.71, 2.43, 4.17], "O26": [5.56, 0.62, 0.53], "O27": [0.44, 1.17, 0.36], "O28": [8.37, 2.3, 9.54], "O29": [0.16, 5.36, 7.42], "O31": [8.2, 5.2, 3.57], "O32": [2.19, 0.87, 10.35], "O33": [6.59, 7.56, 8.46], "O34": [2.67, 11.05, -0.35], "O35": [9.07, -0.23, 3.71], "O36": [6.04, 4.48, 7.31], "O37": [5.37, 9.16, 0.37], "O38": [9.26, 2.52, 6.87], "O41": [3.75, 3.83, 5.83], "O43": [0.32, 4.72, 10.26], "O45": [6.47, 0.97, 3.31], "O46": [3.99, 4.37, 9.36], "O47": [0.88, 10.38, 5.73], "O48": [3.4, 2.51, 0.23], "O49": [1.63, 7.28, -0.04], "O53": [5.01, 2.92, 2.36], "O54": [6.16, 3.14, 4.89], "O55": [8.89, 6.85, 9.87], "O58": [4.48, 5.44, 2.97], "O60": [6.89, 5.12, 9.63], "O61": [3.85, 7.59, 10.49], "O62": [1.56, 6.84, 9.29], "O63": [9.85, 4.46, 8.76], "O64": [6.74, 7.15, 2.56], "O65": [2.81, 1.36, 7.19], "O66": [0.46, 8.16, 2.37], "O68": [10.97, 1.09, 5.09], "Te71": [5.93, 10.82, 1.49], "Te72": [0.76, 7.03, 4.04], "Te74": [4.84, 7.21, 2.47], "Te76": [0.98, 1.18, 6.33], "Te79": [3.91, 0.77, 11.3], "Te80": [3.79, 4.0, 1.53], "Te82": [9.14, 1.03, 5.34], "Te83": [9.96, 2.58, 8.59], "Te87": [5.31, 4.82, 5.57], "Te89": [7.85, 6.2, 8.44], "Te90": [9.36, 5.4, 5.02], "Te91": [9.55, 8.54, -0.89], "Te92": [6.94, 2.78, 3.2], "Te94": [1.08, -0.45, 11.31], "Te95": [0.6, 3.91, 3.45], "Te96": [7.97, 3.54, 11.43], "Te97": [1.81, 8.97, 1.3], "Te99": [5.74, 7.41, 11.38], "Te100": [2.61, 6.2, 10.74], "Ta102": [5.56, 3.66, 9.09]}}, {"charge": "−1", "unpaired_electrons": 0, "carriers": "some trapped elsewhere in the film", "lowest_of_the_charges_tried_at_fermi_levels": "above 2.48 eV", "formation_energy_in_r2scan_ev": -3.84, "correction_included_in_hse06_ev": 0.13, "bonds_of_the_added_Ta": "O at 1.74, O at 1.88, O at 2.03, O at 2.03, O at 2.05 Å", "trapped_pairs": [{"what": "a pair of electrons", "mainly_on": [{"atom": "Te90", "share": 0.59, "from_the_added_atom_angstrom": 6.1, "bonds": "O at 1.95, O at 2.10, O at 2.25 Å"}]}], "unpaired_electrons_tried_in_either_method": [0, 2], "starts": {"HSE06": 2, "r²SCAN": 22}, "largest_force_ev_per_angstrom": 0.025, "relaxed_positions_of_atoms_that_moved_over_0.15_angstrom": {"O1": [8.99, 8.54, 3.29], "O2": [11.09, 4.98, 3.99], "O5": [10.41, 9.02, 9.85], "O6": [7.77, 7.19, 5.64], "O8": [5.23, 1.92, 8.49], "O9": [10.48, 5.59, 0.11], "O10": [5.09, 6.48, 0.29], "O11": [6.22, 3.11, 10.97], "O12": [9.59, 9.99, 0.92], "O13": [4.38, 10.4, 2.42], "O15": [1.69, 10.41, 2.75], "O18": [2.36, 3.31, 2.54], "O20": [7.48, 4.9, 0.98], "O21": [1.2, 5.62, 2.72], "O22": [0.53, 9.77, 0.3], "O23": [8.46, 2.43, 0.35], "O24": [11.45, 3.37, 1.75], "O25": [8.73, 2.51, 4.17], "O26": [5.59, 0.61, 0.55], "O27": [0.44, 1.15, 0.34], "O28": [8.35, 2.31, 9.56], "O31": [8.27, 5.31, 3.49], "O32": [2.22, 0.79, 10.34], "O33": [6.57, 7.54, 8.42], "O34": [2.69, 11.06, -0.28], "O35": [9.21, -0.04, 3.57], "O36": [6.07, 4.49, 7.34], "O37": [5.39, 9.17, 0.42], "O38": [9.15, 2.49, 6.89], "O42": [6.41, 9.58, 6.56], "O43": [0.35, 4.69, 10.24], "O45": [6.54, 1.0, 3.32], "O46": [4.01, 4.35, 9.37], "O48": [3.46, 2.54, 0.14], "O49": [1.64, 7.25, -0.01], "O53": [5.02, 2.87, 2.35], "O54": [6.16, 3.15, 4.9], "O55": [8.88, 6.9, 9.81], "O57": [4.1, 10.66, 7.53], "O58": [4.55, 5.4, 2.99], "O60": [6.91, 5.13, 9.64], "O61": [3.8, 7.7, 10.51], "O62": [1.52, 6.89, 9.33], "O63": [9.84, 4.45, 8.77], "O64": [6.72, 7.2, 2.51], "O65": [2.84, 1.4, 7.22], "O66": [0.4, 8.09, 2.38], "O68": [11.0, 1.18, 5.17], "Te71": [5.95, 10.82, 1.51], "Te72": [0.69, 6.92, 4.07], "Te73": [8.31, 6.41, 1.79], "Te74": [4.82, 7.18, 2.48], "Te79": [3.94, 0.72, 11.29], "Te80": [3.8, 3.96, 1.54], "Te82": [9.16, 1.09, 5.31], "Te83": [9.92, 2.57, 8.57], "Te84": [7.62, 8.92, 4.99], "Te87": [5.34, 4.83, 5.6], "Te89": [7.83, 6.19, 8.4], "Te90": [9.43, 5.82, 4.97], "Te91": [9.5, 8.55, -0.9], "Te92": [6.96, 2.82, 3.21], "Te94": [1.11, -0.5, 11.35], "Te95": [0.59, 3.9, 3.45], "Te96": [7.99, 3.59, 11.46], "Te97": [1.78, 8.9, 1.38], "Te99": [5.79, 7.45, 11.4], "Te100": [2.64, 6.26, 10.74], "Ta102": [5.59, 3.65, 9.12]}}]}